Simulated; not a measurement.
{"formula": "Sr3CaO4", "space_group": "Cmmm", "property": "point defect", "of": {"defect": "V on Ca's site"}, "method": {"name": "HSE06 supercell at one k-point, with the atoms held where r²SCAN left them after a search in PBEsol, and corrected for its size", "program": "VASP 6.6.1, with our DFT code for the band gap and the permittivities, and pydefect 0.10.1 for the correction", "known_error": "Twelve levels of V to Ni in five semiconductors, none an oxide or halide, lay 0.2 eV too near the valence band on average and up to 0.75."}, "notes": ["Charges from +3 to −1 were calculated, in a supercell of 48 atoms whose images lie 9.5 Å apart. There, at one mean-value k-point, away from Γ, VASP relaxed 29 defect structures with PBEsol, and then, with r²SCAN, the best at each charge that the defect held. A relaxation stops, often at its first step in the second functional, once it is predicted to gain under 4 meV more in the first or 8 meV in the second, and that gain is counted. One that runs out of steps may have up to 50 meV left. The size correction (after Kumagai and Oba) uses a static permittivity of 17.9 to 18.6 by axis.", "VASP then ran HSE06 on five of the defect's structures and on the perfect cell, with the atoms held. Those are the states that were stable in r²SCAN or might become so, with any other spin that lay lowest in PBEsol but that neither of the two could hold, and the hybrid hasn't tested any other charge. The valence-band top is the perfect cell's highest level, moved by r²SCAN's step from its k-point to the true top, and the gap of 4.8 eV is HSE06's by our DFT code.", "Where V has a partly filled d or f shell, its levels are less sure, since its structures and spins come from semilocal functionals, and a hybrid too can misplace such a shell.", "Only the nearest neighbours are listed, so longer bonds may be left out.", "The remaining notes are on the crystal's structure and ground state.", "The gap in r²SCAN is typically 20 to 30% too narrow, by our tests."], "caution": "Some of these results are doubtful; see the notes after them.", "structure": {"cell": {"a": 7.181, "b": 10.146, "c": 3.587}, "sites": [["Sr", "2a", 0, 0, 0], ["Sr", "4f", 0.25, 0.25, 0.5], ["Ca", "2b", 0.5, 0, 0], ["O", "4h", 0.2589, 0, 0.5], ["O", "4i", 0, 0.2551, 0]], "relaxed_in": "r²SCAN", "starting_structure": "a calculated one from the Alexandria database"}, "values": {"host_band_gap_eV": 4.81, "stable_charges": [3, 2, 1, 0], "transition_levels": [{"charges": "+3/+2", "above_valence_band_eV": 1.25, "below_conduction_band_eV": 3.57}, {"charges": "+2/+1", "above_valence_band_eV": 2.25, "below_conduction_band_eV": 2.56}, {"charges": "+1/0", "above_valence_band_eV": 2.91, "below_conduction_band_eV": 1.9}]}, "ground_state": {"method": "r²SCAN", "program": "our DFT code", "energy_above_hull_meV_per_atom": 27, "magnetic_order": "none"}, "notes_on_the_results": {"notes": ["As the Fermi level rises through the gap, the defect's charge goes from +3 to +2, then +1, then 0. (+3/+2) lies 1.25 eV above the valence-band top and 3.57 eV below the conduction-band bottom. (+2/+1) lies 2.25 eV above the valence-band top and 2.56 eV below the conduction-band bottom. (+1/0) lies 2.91 eV above the valence-band top and 1.90 eV below the conduction-band bottom. No negative state was found to be stable in the gap.", "Counting from the valence-band top, the study from r²SCAN's energies, in the same gap, has (+3/+2) at 1.79 eV; (+2/+1) at 2.51 eV; (+1/0) at 2.99 eV.", "At a charge of +3, it has 5 O at 1.77 to 1.93 Å, where Ca had 6 O at 2.49 Å (of which 1 O is now 3.14 Å away), and lies 0.4 Å off the site. At a charge of +2, with one unpaired electron and 90% of the atoms' spin on one V, it has 4 O at 1.85 to 1.87 Å, where Ca had 6 O at 2.49 Å (of which 2 O are now 3.10 to 3.13 Å away), and lies 0.5 Å off the site. At a charge of +1, with two unpaired electrons and 98% of the atoms' spin on one V, it has 4 O at 1.97 to 2.06 Å, where Ca had 6 O at 2.49 Å (of which 2 O are now 2.90 Å away), and lies 0.4 Å off the site. At a charge of 0, with three unpaired electrons and 99% of the atoms' spin on one V, it has 6 O at 2.32 to 2.53 Å, where Ca had 6 O at 2.49 Å.", "In HSE06 some of the charge is in a band at a charge of −1, so that state is left out.", "HSE06 often makes so wide a gap too narrow, by a few tenths of an eV or, in the widest, by over 2 eV, so levels may lie further from one edge or both than is given, and one just inside the true gap may be missed."]}, "run_times": {"this_property": ["Our DFT code, r²SCAN single point (8 atoms, 80 k-points): 5 s on 4 vCPUs (AMD EPYC).", "Our DFT code, HSE06 single point with band energies, 2 runs (8 atoms, 54 k-points, bands at 1 k-point): 17 to 18 s each on 16 vCPUs (AMD EPYC).", "Our DFT code, r²SCAN single point with band energies (8 atoms, 128 k-points, bands at 4 k-points): 6 s on 4 vCPUs (AMD EPYC).", "Our DFT code, r²SCAN DFPT Γ-point phonons, permittivity and Born charges with their ground state (8 atoms, 80 k-points, further k-points of its own for the field's response): 9 s on 16 vCPUs (AMD EPYC).", "pydefect, finite-size charge corrections, 32 runs: 2 to 4 s each on 4 vCPUs, summing to 72 s.", "Its runs, timed or not, include those on the perfect crystal, and the semilocal search for the defect's structures."]}}